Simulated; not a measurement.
{"formula": "NbPt8", "space_group": "I4/mmm", "property": "relaxed structure and formation energy", "method": {"name": "r²SCAN", "program": "our DFT code", "known_error": "On alloys and other crystals with few anions or none in our tests, it missed measured formation enthalpies by 0.05 eV per atom and volumes by 1.5% on average. Its competing phases and elements may have used any of our builds. Put on one zero, their energies agreed within 0.13 meV per atom in nine of ten, but about one magnetic run in fifty ended in another state."}, "notes": ["A learned potential took the relaxation's first steps, and DFT finished it. No distortion of lower symmetry was looked for, except any that an order of spins or orbitals brings, so the crystal may be unstable against one.", "The values with spin–orbit coupling rest on a further run, with no atom moved. All the others leave it out. In our tests on six compounds, our DFT code and VASP differed by 0.01 eV per atom on average in the coupling's effect on the formation energy.", "The hull is built from a list of measured and predicted phases of these elements, in the same method. Most of those were relaxed by a learned potential and then loosely by DFT, which in a few left the potential's cell as it was.", "In our tests the cohesive energies of 22 transition metals missed by 0.4 eV per atom on average, and a compound carries its elements' errors in proportion.", "The states at the Fermi level are averaged over about 0.1 eV.", "A label such as Pt1 counts that element's sites, in the structure's order.", "The formation energy is relative to bcc Nb and fcc Pt.", "Our list of phases has no other structure of this formula, so none was compared."], "structure": {"cell": {"a": 8.403, "c": 3.932}, "sites": [["Nb", "2a", 0, 0, 0], ["Pt", "8h", 0.3375, 0.3375, 0], ["Pt", "8i", 0.3299, 0, 0]], "relaxed_in": "r²SCAN", "before_relaxation": {"source": "a calculated one, made by putting other elements into a structure from the Materials Project or the Crystallography Open Database and relaxing it with the learned potential PET-OMat", "space_group": "I4/mmm", "cell": {"a": 8.443, "c": 3.975}, "sites": [["Nb", "2a", 0, 0, 0], ["Pt", "8h", 0.3373, 0.3373, 0], ["Pt", "8i", 0.33, 0, 0]]}}, "values": {"formation_energy_eV_per_atom": -0.415, "energy_above_hull_meV_per_atom": 0, "cohesive_energy_eV_per_atom": 6.18, "band_gap_eV": 0.0, "states_at_fermi_level_per_eV_per_atom": 0.87, "unenhanced_sommerfeld_coefficient_mJ_per_K2_per_mol_of_atoms": 2.05, "density_g_per_cm3": 19.78, "volume_Å3_per_atom": 15.42, "magnetic_order": "none", "formation_energy_with_spin_orbit_eV_per_atom": -0.394, "band_gap_with_spin_orbit_eV": 0.0, "states_at_fermi_level_with_spin_orbit_per_eV_per_atom": 0.87, "dimensions_of_bonding": 3, "is_polar": false, "nearest_neighbours_Å": {"Pt–Pt": 2.73, "Nb–Pt": 2.76}, "neighbours": {"Nb": "12 Pt (8 at 2.76 and 4 at 2.77 Å) [cuboctahedron]", "Pt1": "10 Pt at 2.73 to 2.86 Å and 2 Nb at 2.76 Å [cuboctahedron]", "Pt2": "1 Nb at 2.77 Å and 11 Pt at 2.78 to 2.86 Å [cuboctahedron]"}, "shortest_distances_of_other_pairs_Å": {"Nb–Nb": 3.93}, "lowest_mixture_of_other_formulas": [{"formula": "NbPt7", "space_group": "C2/m", "share_of_atoms": 0.889, "formation_energy_eV_per_atom": -0.414, "structure_is_from": "Alexandria"}, {"formula": "Pt", "share_of_atoms": 0.111}], "energy_above_that_mixture_meV_per_atom": -47}, "notes_on_the_results": {"notes": ["The relaxed crystal is itself among the listed phases, one built by analogy with a form of VPt₈.", "No lower state came from starting with parallel or opposed spins."]}, "run_times": {"relaxation_and_ground_state": ["The learned potential PET-MAD, first guess at the structure, which DFT may not use (9 atoms): 12 s on 4 vCPUs (AMD EPYC).", "Our DFT code, r²SCAN single point, 7 runs (9 atoms): from 10 s (81 k-points, spin-polarised) to 20 s (648 k-points) on 4 vCPUs, summing to 1.8 min.", "Our DFT code, r²SCAN single point, 5 runs (spin-polarised, light settings): from 9 s to 15 s (both of those: 9 atoms, 320 k-points) on 16 vCPUs (AMD EPYC), summing to 58 s.", "Our DFT code, r²SCAN relaxation (9 atoms, 320 k-points, 5 steps): 18 s on 4 vCPUs (AMD EPYC).", "Our DFT code, r²SCAN relaxation (9 atoms, 648 k-points, 4 steps): 11 s on 16 vCPUs (AMD EPYC).", "Our DFT code, r²SCAN single point with band energies (9 atoms, 320 k-points, bands at 159 k-points): 10 s on 16 vCPUs (AMD EPYC).", "Our DFT code, r²SCAN single point with density of states (9 atoms, 192 k-points, 1,536-point k-mesh for the density of states): 27 s on 4 vCPUs (AMD EPYC).", "Our DFT code, r²SCAN+SOC single point with density of states (9 atoms, 192 k-points, 1,536-point k-mesh for the density of states): 24 s on 16 vCPUs (AMD EPYC).", "Together these used 38 vCPU-minutes."]}}